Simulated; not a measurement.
{"step": "H in the O vacancy → the vacancy + H on a nearby anion, in a cell of charge +1", "site": "a vacancy of O", "place": "0.5 Å into the ZnO from interface 1, ZnO(11-20) under amorphous Al₂O₃", "stack": "amorphous Al₂O₃ on ZnO(11-20)", "series": ["the reactions of one O vacancy (at O203, a vacancy of O) in a stack of amorphous Al₂O₃ on ZnO(11-20), by the reagent", "the step H in the O vacancy → the vacancy + H on a nearby anion, in a cell of charge +1, at the O vacancy of ZnO in a stack of amorphous Al₂O₃ on ZnO(11-20), by its depth at interface 1, ZnO(11-20) under amorphous Al₂O₃"], "model": "The clean cell has 253 atoms and is 11.2 × 10.4 Å in the plane. It repeats 13 Å of ZnO and 12 Å of amorphous Al₂O₃, with no vacuum. The periodic stack has 13 Å of ZnO(11-20), at its own lattice, and 12 Å of amorphous Al₂O₃, with two abrupt interfaces and no hydrogen. The glass was melted and quenched between the crystal's faces, with springs to keep the crystal whole, on the learned potential NEP89, and then annealed on the learned potential PET-MAD, while a restraint kept the layers from polarising along the normal. This one was chosen from 8 that r²SCAN relaxed, by their energies, gaps, built-in fields and odd coordinations. r²SCAN aged it by keeping whichever of 210 local disturbances lowered it without ordering the glass further, and relaxed its atoms and its period. One that lowered it by 0.3 eV, at rough settings, wasn't kept. It is one model of many possible local structures. The disorder of so small a cell leaves a built-in field of about 0.7 V/nm in the film, in HSE06, which shifts its levels with depth.", "method": "Plane-wave PAW DFT in our DFT code, with waves that fade out about a cutoff of 510 eV and end at 561, the one k-point (¼, ¼, ¼) and 0.01 eV of Gaussian smearing. A model of springs sketched routes for this step, with its possible partners and the sides from which they meet. A learned potential followed those, and proposed 4 routes. The meta-GGA r²SCAN took a single point at each one's top, and relaxed the ends of each, with all atoms free in a fixed lattice. It ran a climbing-image nudged elastic band of five inner images on 2 of them, and the one with about the lowest top is given, with a preference for the named bonds and for low ends. The screened hybrid HSE06 then relaxed that route's ends and band again. The values in the double range-separated hybrid HISS are single points on HSE06's structures. A charge's periodic images are removed by this study's own solution of Komsa and Pasquarello's model for layered dielectrics. A band edge is the bulk's in the same functional, lined up by the potential in its layer. Every functional's start, top and end were solved with a search for lower electronic states. This is one step at one site of one model, and another mechanism can be lower. The energies have no vibrations, tunnelling or temperature.", "known_errors": "Against 10 measured activation energies of H₂'s reaction with dangling bonds and of the H's loss, with zero-point terms, HSE06 was 0.35 eV off on average (16% of their size). That missed our marks, but beat predicting no change between like cases. The others' mean misses were: HISS 0.36 eV (17%), r²SCAN 0.39 eV (18%). At the Si and Ge of a channel, its barriers counted from H₂ in the gas were on average 0.33 eV too low (21%), and its energies to free an H atom 0.48 eV too high (18%). Some of the measured barriers count from H₂ dissolved in the oxide, which could move that first error by 0.1 eV (6%) either way. Those are all in Si, SiGe, SiC or SiO₂, and no other material's, passivant's or step's energy was checked. In 162 cases drawn at random, a wider search from another seed found a top over 0.1 eV lower in r²SCAN for 11, by up to 1.05 eV (65% of its barrier). In 124 cases, VASP's r²SCAN barrier on the same structures differed by 0.01 eV on average (0.9%).", "notes": ["The two paths differ in whether Zn52–Zn62 changes, so some of the functionals' spread may come from that."], "conventions": "The reaction energy is the end's less the start's. Each is this route's own local minimum, with the reactants or the products side by side, and their lowest form can lie well under it. Atoms keep their numbers in the clean stack, but for added ones and the site's own H, which follow those, and z runs across the layers. Each near atom is given in one periodic image, so a bond may cross the cell's edge. An IAO charge is an atom's charge in our DFT code's intrinsic atomic orbitals. This thin cell's gap is wider than the bulk's, so it can hold a carrier on atoms that it would leave in a thick layer.", "bonds_in_HSE06": {"broken": ["Zn60–H254"], "formed": ["Zn52–Zn60", "Zn60–Zn62", "O188–H254"]}, "barrier_eV": {"HSE06": 1.78, "HISS": 2.02, "r²SCAN": 1.69}, "reverse_barrier_eV": {"HSE06": 0.75, "HISS": 0.81, "r²SCAN": 0.64}, "reaction_energy_eV": {"HSE06": 1.03, "HISS": 1.2, "r²SCAN": 1.05}, "agreement_of_the_functionals": {"spread_of_the_barrier": "0.33 eV, or 19% of HSE06's barrier", "all_give_the_reaction_energy_one_sign": true}, "paths": {"HSE06": {"distance_along_it_angstrom": [0.0, 0.41, 0.91, 1.32, 1.78, 2.24, 2.76], "uncorrected_energy_eV": [0.0, 0.09, 0.47, 1.07, 1.77, 1.17, 1.03], "lengths_angstrom": {"Zn52–Zn60": [3.33, 3.35, 3.37, 3.27, 3.14, 2.95, 2.81], "Zn60–Zn62": [3.23, 3.37, 3.43, 3.33, 3.19, 3.0, 2.85], "Zn60–H254": [1.81, 2.14, 2.65, 2.94, 3.2, 3.41, 3.64], "Al133–H254": [2.93, 2.84, 2.59, 2.41, 2.23, 2.2, 2.31], "O188–H254": [2.86, 2.73, 2.34, 1.92, 1.37, 0.99, 0.97]}}, "r²SCAN": {"distance_along_it_angstrom": [0.0, 0.41, 0.92, 1.35, 1.85, 2.3, 2.79], "uncorrected_energy_eV": [0.0, 0.08, 0.42, 1.01, 1.68, 1.17, 1.04], "lengths_angstrom": {"Zn52–Zn60": [3.32, 3.32, 3.34, 3.21, 3.08, 2.89, 2.75], "Zn52–Zn62": [3.21, 3.08, 3.0, 2.92, 2.84, 2.82, 2.83], "Zn60–Zn62": [3.2, 3.34, 3.42, 3.3, 3.16, 2.97, 2.81], "Zn60–H254": [1.79, 2.09, 2.61, 2.9, 3.2, 3.4, 3.6], "Al133–H254": [2.93, 2.88, 2.62, 2.43, 2.25, 2.21, 2.32], "O188–H254": [2.85, 2.77, 2.38, 1.96, 1.38, 1.0, 0.98]}}}, "hydrogen's_vibrations_in_r²SCAN": {"moving_atoms_with_all_others_held": ["H254"], "harmonic_modes_per_cm": {"start": [622, 852, 1147], "top": ["1197i", 904, 1191], "end": [624, 929, 3348]}, "zero_point_energy_to_add_eV": {"barrier": {"H": -0.033, "D": -0.023}, "reverse_barrier": {"H": -0.174, "D": -0.123}, "reaction_energy": {"H": 0.141, "D": 0.1}}}, "rates": {"about": "Estimates as (kT/h) exp(−barrier/kT), with any zero-point term above, and with no entropy or tunnelling. They are for atoms that already lie as at that end, so the supply of a reactant isn't in them. A barrier under 0.15 eV has none, nor has a path with no top between its ends, or an end that is held or that lies over a dip. The isotope ratio is from the harmonic partition functions of the modes above. An error of 0.1 eV is a factor of 18 at 125 °C, and of 6 at 400 °C.", "forward at 125 °C": {"log10_per_second": {"HSE06": -9.2, "HISS": -12.2, "r²SCAN": -8.1}, "spread_in_decades": 4.1, "rate_over_that_with_D_for_every_moving_H": 1.5}, "forward at 400 °C": {"log10_per_second": {"HSE06": 0.1, "HISS": -1.7, "r²SCAN": 0.7}, "spread_in_decades": 2.4, "rate_over_that_with_D_for_every_moving_H": 1.4}, "reverse at 125 °C": {"log10_per_second": {"HSE06": 5.6, "HISS": 4.9, "r²SCAN": 7.0}, "spread_in_decades": 2.1, "rate_over_that_with_D_for_every_moving_H": 4.8}, "reverse at 400 °C": {"log10_per_second": {"HSE06": 8.8, "HISS": 8.4, "r²SCAN": 9.7}, "spread_in_decades": 1.3, "rate_over_that_with_D_for_every_moving_H": 2.6}}, "electrons_in_HSE06": {"gap of ZnO, eV": 2.52, "start": {"iao_charges": {"H254": -0.59, "Al133": 1.25, "Zn60": 1.46, "Zn62": 1.47, "Zn52": 1.44, "O188": -1.03}}, "top": {"iao_charges": {"H254": -0.13, "Al133": 1.26, "Zn60": 1.36, "Zn62": 1.29, "Zn52": 1.27, "O188": -0.97}, "localised orbitals over the valence edge of ZnO": [{"eV": 0.54, "spin": "both", "filling": 1.0, "largest_shares": {"H254": 0.2, "O188": 0.16, "Zn62": 0.1, "Zn52": 0.1}}]}, "end": {"iao_charges": {"H254": 0.3, "Al133": 1.22, "Zn60": 1.12, "Zn62": 1.16, "Zn52": 1.17, "O188": -0.82}, "localised orbitals over the valence edge of ZnO": [{"eV": 0.73, "spin": "both", "filling": 1.0, "largest_shares": {"Zn60": 0.19, "Zn62": 0.15, "Zn52": 0.14, "H254": 0.06}}, {"eV": 5.5, "spin": "both", "filling": 0.0, "largest_shares": {"Zn60": 0.05, "Zn62": 0.05, "Zn52": 0.04, "H254": 0.03}}]}}, "ends_in_HSE06": {"start": [{"atom": "H254", "bonds_angstrom": {"Zn60": 1.815, "Zn62": 1.859}, "bond_angles_degrees": [123.1]}, {"atom": "Al133", "bonds_angstrom": {"O188": 1.733, "O214": 1.735, "O194": 1.743, "O222": 1.792}, "bond_angles_degrees": [91.8, 93.3, 100.8, 115.3, 116.9, 125.3]}, {"atom": "Zn60", "bonds_angstrom": {"H254": 1.815, "O100": 1.955, "O250": 1.98, "O187": 1.991}, "bond_angles_degrees": [99.6, 103.9, 106.6, 112.7, 112.7, 119.1]}, {"atom": "Zn62", "bonds_angstrom": {"H254": 1.859, "O114": 1.914, "O98": 1.962, "O122": 2.012}, "bond_angles_degrees": [94.6, 98.1, 108.5, 110.9, 111.6, 132.8]}, {"atom": "Zn52", "bonds_angstrom": {"O96": 1.931, "O110": 1.938, "O105": 1.94}, "bond_angles_degrees": [108.7, 111.7, 115.0]}, {"atom": "O188", "bonds_angstrom": {"Al133": 1.733, "Al135": 1.814, "Zn58": 2.087}, "bond_angles_degrees": [96.9, 116.2, 128.4]}], "end": [{"atom": "H254", "bonds_angstrom": {"O188": 0.969}}, {"atom": "Al133", "bonds_angstrom": {"O214": 1.719, "O194": 1.723, "O222": 1.777, "O188": 1.813}, "bond_angles_degrees": [86.8, 92.8, 103.9, 110.6, 114.4, 132.6]}, {"atom": "Zn60", "bonds_angstrom": {"O100": 2.009, "O187": 2.075, "O250": 2.079, "Zn52": 2.81, "Zn62": 2.845}}, {"atom": "Zn62", "bonds_angstrom": {"O98": 1.996, "O122": 1.998, "O114": 2.035, "Zn60": 2.845}, "bond_angles_degrees": [77.9, 88.7, 109.1, 111.7, 126.7, 139.7]}, {"atom": "Zn52", "bonds_angstrom": {"O96": 1.981, "O110": 2.003, "O105": 2.066, "Zn60": 2.81}, "bond_angles_degrees": [95.9, 97.2, 101.6, 102.6, 107.4, 145.8]}, {"atom": "O188", "bonds_angstrom": {"H254": 0.969, "Al133": 1.813, "Al135": 1.924}, "bond_angles_degrees": [104.2, 108.4, 131.0]}]}, "near_atoms_in_HSE06_angstrom": {"start": {"H254": [-1.34, 0.36, -0.43], "O188": [1.18, -0.16, 0.81], "Zn62": [-1.03, -1.46, -0.27], "Zn52": [-0.12, 1.14, -1.95], "Al133": [0.47, 1.11, 1.76], "O105": [1.7, 0.48, -1.87], "O114": [0.11, -2.5, 0.87], "Al135": [1.76, -1.79, 1.37], "Zn58": [2.58, 1.02, -0.19], "O194": [0.17, 2.62, 0.94], "Zn54": [1.69, -1.52, -1.79], "O98": [-0.2, -2.09, -1.93], "Zn60": [-2.99, 1.1, -0.27], "O214": [-0.28, 0.6, 3.23], "O227": [2.65, -2.24, -0.18], "O222": [2.06, 1.68, 2.36], "O122": [-2.95, -2.07, -0.16], "O96": [-1.14, 0.53, -3.47], "Zn61": [-1.07, 3.58, -0.19], "O184": [3.5, -1.0, 2.1], "Al152": [1.74, 3.4, 1.58], "O187": [-4.1, 0.2, 1.12], "O100": [-3.93, 0.51, -1.87], "Al136": [3.24, 0.52, 2.94], "Al178": [0.88, 0.78, 4.59], "O246": [0.72, 3.81, 3.23]}, "top, those over 0.1 Å from the start": {"H254": [0.0, 0.0, 0.0], "O188": [1.1, -0.1, 0.82], "Zn62": [-1.07, -1.43, -0.38], "Zn52": [-0.23, 0.98, -1.76], "Al133": [0.46, 1.2, 1.82]}, "end, those over 0.1 Å from the start": {"H254": [0.65, -0.29, 0.09], "Zn62": [-1.14, -1.38, -0.37], "Zn52": [-0.33, 1.03, -1.75], "Al133": [0.44, 1.23, 1.82], "O105": [1.65, 0.45, -1.78], "Zn58": [2.72, 1.15, -0.32], "Zn60": [-2.74, 0.97, -0.3]}}, "other_routes_in_r²SCAN": ["Its top lies 0.16 eV over the given one's."], "run_times": ["r²SCAN relaxation in our DFT code (253 atoms): 73 s on 16 vCPUs (AMD EPYC).", "r²SCAN single point with a search for lower states in our DFT code, 4 runs (253 atoms): 106 to 325 s each on 16 vCPUs (AMD EPYC, Intel Xeon).", "sketches of the reaction's routes from a model of springs: 3 s on 2 vCPUs (AMD EPYC).", "searches for saddles and their ends with a learned potential, and not DFT (253 atoms): 54 s on one shared H100.", "r²SCAN single point in our DFT code, 4 runs (253 atoms): 45 to 80 s each on 16 vCPUs (AMD EPYC, Intel Xeon).", "r²SCAN relaxation of a reaction's end in our DFT code, 8 runs (253 atoms): 54 to 300 s each on 16 vCPUs (AMD EPYC, Intel Xeon).", "r²SCAN elastic band in our DFT code, 2 runs (253 atoms): 426 to 459 s each on 16 vCPUs (AMD EPYC).", "HSE06 relaxation in our DFT code (253 atoms): 286 s on 16 vCPUs (AMD EPYC).", "HSE06 single point with a search for lower states in our DFT code (253 atoms): 45 s on one H200.", "HSE06 relaxation of a reaction's end in our DFT code (253 atoms): 27 s on one H100.", "HSE06 relaxation of a reaction's end in our DFT code (253 atoms): 300 s on 16 vCPUs (AMD EPYC).", "HSE06 elastic band in our DFT code (253 atoms): 2,872 s on 32 vCPUs (AMD EPYC 9755).", "HSE06 single point with a search for lower states in our DFT code, 3 runs (253 atoms): 686 to 1,112 s each on 32 vCPUs (AMD EPYC, AMD EPYC 9755).", "HISS single point with a search for lower states in our DFT code, 3 runs (253 atoms): 696 to 1,876 s each on 32 vCPUs (AMD EPYC, Intel Xeon).", "HISS single point with a search for lower states in our DFT code (253 atoms): 56 s on one H200.", "r²SCAN displacements of hydrogen in our DFT code, 3 runs (253 atoms): 153 to 226 s each on 16 vCPUs (AMD EPYC, Intel Xeon)."]}